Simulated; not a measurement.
{"formula": "Fr2LiYbI6", "space_group": "Fm-3m", "property": "orbital make-up of the electronic states", "method": {"name": "r²SCAN+rVV10, with Löwdin's projections of the states", "program": "our DFT code", "known_error": "In our tests on 61 crystals, our DFT code and VASP agreed within 0.05 eV on a centre and 1 point on a share nine times in ten, but another choice of orbitals often changes a share by 10 to 60% of itself, and typically moves a centre by 0.1 eV, or by 0.3 for an early metal's d and 0.7 for a metal's p."}, "notes": ["Our DFT code projects the states on free atoms' orbitals, made orthogonal by Löwdin's method, and our own script averages over energy, so counts and shares are approximate.", "A shell's centre is the mean energy of the middle 80% of its filled states, over all its element's atoms, and its marks are the means around their 10% and 90% points. Its count includes its share of the bonds, so a formally empty shell has one too.", "Energies are from the Fermi level, and states are counted down to −12 eV, or −17 for Yb 5d and I 5p. A shell may have gaps between its marks, so its centre is a mean and needn't be a level. Weight in a distant band can pull a mark far out, and the centre too.", "Densities of states are of both spins, and are converged to about 5%, except beside narrow peaks and in dips. Those at the Fermi level are averaged over about 0.1 eV, so beside a steep edge they take in its tail.", "The empty d shell of Fr isn't projected on, though those of Ca, Sr and Ba are. So the other atoms' figures take in part of that weight, and can read up to about a fifth higher than they would beside one of those three.", "The rest of the states lies in shells that aren't named, such as most elements' outer s, or in no orbital, as between the atoms. Most metals' empty p shells aren't projected on, so their neighbours' counts and shares take in part of that weight.", "The d shell of Yb is wide enough to take in part of the neighbours' states, so its weight in the filled states and at the Fermi level can be too high.", "These states are calculated without spin–orbit coupling, which would split I 5p and Yb 4f.", "The remaining notes are on the crystal's structure and ground state.", "Nearly all the compounds of Fr from which the hull is built are copies of like elements' compounds, so a missing competing phase is likelier than usual.", "r²SCAN binds trivalent Yb too weakly, by about 0.6 eV for each Yb atom beyond its usual error, and divalent YbCl₂ by 0.4, in our tests against measurement. It also puts Yb's filled 4f levels too high, which narrows the gap of a compound of divalent Yb or closes it.", "r²SCAN+rVV10 can give a metal moments that are too large, or that the real one lacks, and can choose the wrong order."], "caution": "The crystal's structure or ground state is in some doubt; see the notes after the results.", "values": {"filled_shells": {"Yb 5d": {"electrons_per_atom": 2.0, "centre_eV": null, "lower_mark_eV": null, "upper_mark_eV": -1.1}, "Yb 4f": {"electrons_per_atom": 13.3, "centre_eV": -1.47, "lower_mark_eV": -2.1, "upper_mark_eV": -0.8}, "I 5p": {"electrons_per_atom": 5.5, "centre_eV": -1.29, "lower_mark_eV": -2.5, "upper_mark_eV": -0.3}}, "states_at_the_fermi_level_per_eV_per_atom": 0.66, "mean_states_per_eV_per_atom_in_ranges_from_the_fermi_level": {"−1.5 to 0 eV": 1.62, "−0.3 to 0 eV": 1.11, "0 to 0.3 eV": 0.34, "0 to 1.5 eV": 0.067}, "shares_at_the_fermi_level_percent": {"I 5p": 63, "Yb 4f": 36, "the rest": 1}, "states_at_the_fermi_level_per_eV_per_atom_of_its_element": {"Yb 5d": 0.008, "Yb 4f": 2.4, "I 5p": 0.69}}, "structure": {"cell": {"a": 11.854}, "sites": [["Fr", "8c", 0.25, 0.25, 0.25], ["Li", "4a", 0, 0, 0], ["Yb", "4b", 0.5, 0.5, 0.5], ["I", "24e", 0.2479, 0, 0]], "relaxed_in": "r²SCAN+rVV10", "starting_structure": "a guess, made by putting other elements into another crystal's structure, with its cell estimated from like compounds, by learned potentials and a fit to DFT's volumes"}, "ground_state": {"method": "r²SCAN+rVV10", "program": "our DFT code", "energy_above_hull_meV_per_atom": 0, "magnetic_order": "ferromagnetic", "kind_of_order_is_decided_in_this_method": false}, "notes_on_the_results": {"notes": ["Part of Yb 5d lies far down, among the s bands, which pull its lower mark down to −11.5 eV, and can pull its centre too, which comes out at −3.72 eV, so neither is given as a value.", "Within 1.5 eV of the Fermi level the density of states, per eV and atom and averaged over about 0.1 eV, is highest (2.99) at the lower end of that range. Within 1.5 eV of the Fermi level it is lowest (0.000) at the upper end of that range.", "The remaining notes are on the crystal's structure and ground state.", "The magnetic order is undecided, since the lowest states are too close to rank with confidence. The spins lie 8.3 Å or more apart and hardly couple, so they would be paramagnetic at all but the lowest temperatures.", "A distortion to a lower symmetry strains the crystal by up to 1.0%, which is averaged out in the structure that is given.", "With an open 4f shell on Yb, the crystal may really have a gap: in our tests r²SCAN left none in NaYbS₂, to which HSE06 gave 2.2 eV."]}, "run_times": {"this_property": ["Our DFT code, r²SCAN+rVV10 single point with density of states (10 atoms, 5×5×5 k-mesh, 10×10×10 k-mesh for the density of states, spin-polarised): 1.7 min on 16 vCPUs (Intel Xeon)."]}}